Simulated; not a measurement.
{"material": "Sn(100) on ZrSiO₄(101) (zircon structure)", "family": "metal films on oxides and halides", "design": {"metal": "Sn(100)", "substrate": "ZrSiO4(101)"}, "interface": "Sn(100) on ZrSiO₄(101) (zircon structure)", "metal_structure": "β-tin", "model": "A clean film on a clean face, at 0 K. It is strained to a common cell with at least six of its atoms to a layer, and never to a smaller one or a multiple of that, even where the two lattices match, so it usually meets the face at many different sites. The work of adhesion is the work to part them, or twice the metal's surface energy if that is less. The contact angle follows from it by the Young–Dupré equation.", "method": "r²SCAN+rVV10 with PAW at 450 eV, in the DFT code. The learned potential PET-MAD searched for the face's reconstruction and the film's placing, and DFT relaxed the lowest that it found, with the ceramic's lower half held and the film's outer layers rigid. There is no dipole correction. Each material's crystal and surface energy, and an insulator's band edges, were calculated once beforehand, and aren't among this design's timed runs.", "check_against_measurements": {"summary": "The work of adhesion was compared with published wetting, mostly read at second hand (Harding 1970, Ogino 1973, Li 1992, Gladkikh 2015, and others). Nearly all is of liquid drops, whose works were divided by 0.78, the median ratio of the liquids' measured tensions to the calculated surface energies. On 46 pairs, changes were 0.73 J/m² off, against 0.84 for predicting none, but changes of substrate alone were no better than predicting none, and Fe, Co and Ni on silica came out about 1 J/m² too low. So the least change is supported only for a change of metal. A single contact angle, fitted to all pairs, does better, at 0.60. Pairs that reacted in the laboratory were left out, though some are allowed here, such as Ti on MgO. The angle was not scored, and the height and the barrier are unchecked. Three pairs that were found later, on Y₂O₃ and BaTiO₃, were missed by 0.4 to 0.6 J/m², and leave those figures nearly as they are. Only 16 of the listed crystals were compared, so the rest are unchecked, as are films of Sb, Bi and compounds.", "properties": {"work of adhesion": {"bar": "missed, with an error in a change of 0.73 J/m² where at most 0.45 was allowed, and 73% of signs right where 80% were needed", "least_change_taken_as_resolved": "0.8 J/m²"}}, "failed": {"a work of adhesion's change between two substrates": "an error in a change of 0.68 J/m², against a bar of 0.45 and 0.60 for predicting no change"}}, "caution": "Some of these results are doubtful; see the notes after them.", "work_of_adhesion_J_per_m2": 0.77, "work_to_part_J_per_m2": 0.77, "work_to_part_before_sides_relax_J_per_m2": 1.36, "work_to_part_by_PET_MAD_J_per_m2": 0.52, "contact_angle_degrees": 73, "metal_surface_energy_J_per_m2": 0.59, "ceramic_surface_energy_mean_of_both_faces_J_per_m2": 1.92, "first_layer_above_highest_ceramic_atom_angstrom": 2.46, "first_layer_to_nearest_ceramic_atom": {"Sn–Zr": {"least_angstrom": 3.07, "mean_angstrom": 3.42}, "Sn–O": {"least_angstrom": 2.17, "mean_angstrom": 3.1}, "Sn–Si": {"least_angstrom": 3.03, "mean_angstrom": 4.0}}, "area_angstrom2": 88.3, "film_principal_strains": [0.0168, -0.0613], "angle_as_laid_between_film_shortest_in_plane_bond_and_face_shortest_repeat_degrees": 15.8, "k_mesh": [5, 2, 1], "electron_barrier_with_HSE06_edges_eV": 2.52, "ceramic_HSE06_gap_on_its_mesh_eV": 6.51, "barrier_range_over_the_middle_atoms_eV": 0.78, "barrier_definition": "The bulk's HSE06 conduction edge, lined up on the electrostatic potential at the slab's middle atoms, less the slab's r²SCAN+rVV10 Fermi level. The range is the span of those atoms' line-ups. That span is between single sites of a thin, relaxed slab, and isn't the mean's error. In 101 test designs the innermost atoms alone moved the mean by at most about 0.25 eV.", "bulk_HSE06_and_r2SCAN_edges_seconds_on_16_CPUs": 24, "structure_relaxed_by_PET_MAD": {"cell_angstrom": [[5.548, 0.0, 0.0], [0.709, 15.924, 0.0], [0.0, 0.0, 30.012]], "elements": ["Zr", "Zr", "Zr", "O", "O", "O", "O", "O", "O", "O", "O", "O", "O", "O", "O", "Si", "Si", "Si", "Si", "Si", "Si", "O", "O", "O", "O", "O", "O", "O", "O", "O", "O", "O", "O", "Zr", "Zr", "Zr", "Zr", "Zr", "Zr", "O", "O", "O", "O", "O", "O", "O", "O", "O", "O", "O", "O", "Si", "Si", "Si", "Si", "Si", "Si", "O", "O", "O", "O", "O", "O", "O", "O", "O", "O", "O", "O", "Zr", "Zr", "Zr", "Sn", "Sn", "Sn", "Sn", "Sn", "Sn", "Sn", "Sn", "Sn", "Sn", "Sn", "Sn", "Sn", "Sn", "Sn", "Sn", "Sn", "Sn", "Sn", "Sn", "Sn", "Sn", "Sn", "Sn", "Sn", "Sn", "Sn", "Sn", "Sn", "Sn", "Sn", "Sn", "Sn", "Sn", "Sn", "Sn", "Sn", "Sn", "Sn", "Sn"], "positions_angstrom": [[0.808, 1.458, 5.588], [4.743, 6.766, 5.588], [3.13, 12.074, 5.588], [1.8, 3.21, 5.5], [5.735, 8.518, 5.5], [4.122, 13.826, 5.5], [3.356, 5.307, 5.5], [1.743, 10.615, 5.5], [5.678, 15.923, 5.5], [4.733, 2.661, 5.89], [3.12, 7.969, 5.89], [1.507, 13.277, 5.89], [2.374, 0.297, 6.271], [0.762, 5.605, 6.271], [4.696, 10.913, 6.271], [2.102, 4.612, 6.243], [0.489, 9.92, 6.243], [4.424, 15.228, 6.243], [4.793, 2.616, 7.475], [3.18, 7.924, 7.475], [1.567, 13.232, 7.475], [0.576, 1.629, 7.636], [4.51, 6.937, 7.636], [2.898, 12.245, 7.636], [2.226, 4.519, 7.909], [0.613, 9.827, 7.909], [4.548, 15.135, 7.909], [3.516, 2.037, 8.271], [1.903, 7.345, 8.271], [5.838, 12.653, 8.271], [4.976, 4.005, 8.271], [3.363, 9.313, 8.271], [1.75, 14.621, 8.271], [2.096, 0.502, 8.592], [0.483, 5.81, 8.592], [4.418, 11.118, 8.592], [3.196, 3.798, 9.669], [1.592, 9.094, 9.638], [5.51, 14.424, 9.65], [0.315, 0.28, 10.034], [4.283, 5.591, 10.034], [2.647, 10.897, 10.042], [1.777, 2.258, 10.028], [5.713, 7.586, 10.02], [4.112, 12.862, 10.038], [1.513, 5.142, 10.378], [5.418, 10.378, 10.339], [3.769, 15.657, 10.367], [4.695, 2.67, 10.675], [3.083, 7.971, 10.689], [1.469, 13.292, 10.692], [0.471, 1.698, 10.812], [4.419, 7.006, 10.799], [2.797, 12.318, 10.808], [1.596, 4.958, 12.019], [5.568, 10.256, 11.95], [3.921, 15.616, 12.009], [2.919, 3.992, 12.03], [1.317, 9.278, 12.01], [5.218, 14.601, 12.048], [0.54, 1.626, 12.409], [4.498, 6.99, 12.402], [2.856, 12.277, 12.413], [0.298, 4.326, 12.695], [4.272, 9.7, 12.78], [2.631, 14.998, 12.836], [3.44, 1.089, 12.746], [1.864, 6.319, 12.924], [5.743, 11.638, 12.802], [4.47, 2.855, 12.81], [2.866, 8.135, 12.816], [1.199, 13.454, 12.811], [7.211, 2.985, 15.537], [7.158, 6.132, 15.248], [7.177, 9.407, 15.519], [7.762, 12.584, 15.694], [7.954, 15.822, 14.929], [4.408, 4.546, 15.613], [4.47, 7.646, 15.649], [4.573, 10.89, 14.654], [4.985, 14.076, 15.562], [5.173, 17.14, 15.734], [4.37, 1.545, 18.653], [4.471, 4.695, 18.547], [4.572, 7.905, 18.563], [4.788, 11.065, 18.674], [4.979, 14.264, 18.498], [7.16, 2.774, 18.518], [7.26, 5.974, 18.638], [7.37, 9.138, 18.45], [7.595, 12.311, 18.582], [7.758, 15.53, 18.618], [7.185, 3.328, 21.578], [7.327, 6.513, 21.578], [7.469, 9.698, 21.578], [7.61, 12.883, 21.578], [7.752, 16.067, 21.578], [4.447, 4.125, 21.578], [4.588, 7.309, 21.578], [4.73, 10.494, 21.578], [4.872, 13.679, 21.578], [5.014, 16.864, 21.578], [4.34, 1.736, 24.512], [4.482, 4.921, 24.512], [4.624, 8.105, 24.512], [4.766, 11.29, 24.512], [4.908, 14.475, 24.512], [7.15, 2.532, 24.512], [7.292, 5.717, 24.512], [7.433, 8.902, 24.512], [7.575, 12.087, 24.512], [7.717, 15.271, 24.512]]}, "structure_relaxed_by_DFT": {"cell_angstrom": [[5.548, 0.0, 0.0], [0.709, 15.924, 0.0], [0.0, 0.0, 30.012]], "elements": ["Zr", "Zr", "Zr", "O", "O", "O", "O", "O", "O", "O", "O", "O", "O", "O", "O", "Si", "Si", "Si", "Si", "Si", "Si", "O", "O", "O", "O", "O", "O", "O", "O", "O", "O", "O", "O", "Zr", "Zr", "Zr", "Zr", "Zr", "Zr", "O", "O", "O", "O", "O", "O", "O", "O", "O", "O", "O", "O", "Si", "Si", "Si", "Si", "Si", "Si", "O", "O", "O", "O", "O", "O", "O", "O", "O", "O", "O", "O", "Zr", "Zr", "Zr", "Sn", "Sn", "Sn", "Sn", "Sn", "Sn", "Sn", "Sn", "Sn", "Sn", "Sn", "Sn", "Sn", "Sn", "Sn", "Sn", "Sn", "Sn", "Sn", "Sn", "Sn", "Sn", "Sn", "Sn", "Sn", "Sn", "Sn", "Sn", "Sn", "Sn", "Sn", "Sn", "Sn", "Sn", "Sn", "Sn", "Sn", "Sn", "Sn", "Sn"], "positions_angstrom": [[0.808, 1.458, 5.588], [4.743, 6.766, 5.588], [3.13, 12.074, 5.588], [1.8, 3.21, 5.5], [5.735, 8.518, 5.5], [4.122, 13.826, 5.5], [3.356, 5.307, 5.5], [1.743, 10.615, 5.5], [5.678, 15.923, 5.5], [4.733, 2.661, 5.89], [3.12, 7.969, 5.89], [1.507, 13.277, 5.89], [2.374, 0.297, 6.271], [0.762, 5.605, 6.271], [4.696, 10.913, 6.271], [2.102, 4.612, 6.243], [0.489, 9.92, 6.243], [4.424, 15.228, 6.243], [4.793, 2.616, 7.475], [3.18, 7.924, 7.475], [1.567, 13.232, 7.475], [0.576, 1.629, 7.636], [4.51, 6.937, 7.636], [2.898, 12.245, 7.636], [2.226, 4.519, 7.909], [0.613, 9.827, 7.909], [4.548, 15.135, 7.909], [3.516, 2.037, 8.271], [1.903, 7.345, 8.271], [5.838, 12.653, 8.271], [4.976, 4.005, 8.271], [3.363, 9.313, 8.271], [1.75, 14.621, 8.271], [2.096, 0.502, 8.592], [0.483, 5.81, 8.592], [4.418, 11.118, 8.592], [3.205, 3.8, 9.67], [1.603, 9.088, 9.656], [5.533, 14.406, 9.653], [0.334, 0.281, 10.04], [4.274, 5.594, 10.036], [2.676, 10.902, 10.052], [1.785, 2.245, 10.058], [5.722, 7.563, 10.018], [4.133, 12.862, 10.069], [1.492, 5.082, 10.304], [5.444, 10.381, 10.282], [3.807, 15.664, 10.284], [4.703, 2.664, 10.707], [3.096, 7.988, 10.666], [1.506, 13.28, 10.717], [0.464, 1.698, 10.821], [4.414, 7.018, 10.809], [2.822, 12.306, 10.845], [1.56, 4.995, 11.953], [5.565, 10.281, 11.905], [3.91, 15.629, 11.922], [2.89, 4.021, 11.996], [1.314, 9.307, 11.969], [5.233, 14.658, 11.985], [0.527, 1.587, 12.449], [4.483, 6.997, 12.412], [2.901, 12.247, 12.476], [0.289, 4.293, 12.619], [4.214, 9.747, 12.627], [2.607, 14.987, 12.648], [3.361, 1.142, 12.614], [1.8, 6.404, 12.686], [5.758, 11.716, 12.649], [4.389, 2.953, 12.867], [2.823, 8.108, 12.836], [1.168, 13.516, 12.837], [6.952, 3.607, 15.572], [6.961, 6.668, 15.68], [6.773, 10.077, 15.476], [7.383, 13.18, 15.816], [7.55, 16.698, 14.312], [4.185, 4.901, 15.484], [4.25, 7.972, 15.583], [3.927, 11.264, 14.253], [4.621, 14.31, 15.49], [4.773, 17.282, 15.595], [4.148, 1.778, 18.466], [4.237, 4.951, 18.415], [4.374, 8.185, 18.467], [4.545, 11.291, 18.424], [4.745, 14.494, 18.432], [6.937, 2.958, 18.441], [7.026, 6.149, 18.558], [7.178, 9.382, 18.365], [7.346, 12.499, 18.575], [7.528, 15.754, 18.444], [6.947, 3.606, 21.436], [7.089, 6.79, 21.436], [7.231, 9.975, 21.436], [7.373, 13.16, 21.436], [7.514, 16.345, 21.436], [4.209, 4.402, 21.436], [4.351, 7.587, 21.436], [4.492, 10.772, 21.436], [4.634, 13.956, 21.436], [4.776, 17.141, 21.436], [4.102, 2.013, 24.37], [4.244, 5.198, 24.37], [4.386, 8.383, 24.37], [4.528, 11.568, 24.37], [4.67, 14.752, 24.37], [6.912, 2.81, 24.37], [7.054, 5.994, 24.37], [7.195, 9.179, 24.37], [7.337, 12.364, 24.37], [7.479, 15.549, 24.37]]}, "notes_on_the_results": {"known_limit": "Some atoms of the film's first layer have been pulled away from its other layers, to over 1.3 times their distance as laid. Parting the film just behind that layer wasn't calculated."}, "run_times": ["search of a film's placings with PET-MAD (112 atoms): 112 s on 16 vCPUs (AMD EPYC).", "r²SCAN+rVV10 relaxation of a slab, 5 runs (40 to 112 atoms): 63 to 1,087 s each on 16 vCPUs (AMD EPYC, Intel Xeon).", "r²SCAN+rVV10 levels of a slab (112 atoms): 91 s on 16 vCPUs (AMD EPYC)."]}